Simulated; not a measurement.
{"series": "on α-cristobalite SiO₂(101) with 4.9 single silanols per nm²: first AlMe₂L binds at O–H and loses Me as CH₄; and in this step H₂O replaces the grafted group's L with OH, releasing HL", "what_changes": "the ligand L", "about": "These values are gathered from the members' own records, and the series may have further members that aren't given here. A pair of members is compared in the methods that have both. The methods disagree on it if two put it in opposite orders, each by more than any stated margin, and it's otherwise too close to tell if one is within that margin. Signs are counted likewise. A percentage is null where the mean size is within the margin. Agreement between methods doesn't show that they're right.", "quantities": [{"quantity": "the barrier from the lowest earlier minimum on the surface to the saddle, in eV", "methods_and_checks": ["Plane-wave PAW DFT on slabs in VASP 6.6.1, with no zero-point terms. A learned potential proposed the structures, r²SCAN+rVV10 converged them, and any other method is a single point on those. This sort of step missed our check against measurements. Against 4 measured apparent activation energies, of silanes with silica's OH and of water with Al–CH₃, with zero-point terms added, r²SCAN+rVV10 was off by 0.27 eV on average (31% of their mean size), and too low in 2. On the same structures the error was 0.26 eV (30%) in HSE06-D3(BJ), 0.28 eV (33%) in rev-vdW-DF2, 0.48 eV (56%) in RPBE. Of 5 differences over 0.3 eV between those cases, r²SCAN+rVV10 had the right sign in 3, and was off by 0.45 eV (55%) on average. One reference was measured in supercritical CO₂, and one is our slope through two measured rates. No barrier of a metal precursor, or on a nitride, was checked. As a rough test of energies, one molecule's ligand exchanges in r²SCAN+rVV10 released this share of a whole cycle's measured heat, which includes the film's condensation: 72% for Al₂O₃. These checks, and any counts of repeated searches, are from calculations in our DFT code, another code. On our DFT code's structures for 81 cases, VASP's barriers and energies differed from that code's by a mean 0.016 eV in r²SCAN+rVV10 (1.4% of their mean size), by 0.009 eV or less in HSE06-D3(BJ) and RPBE (under 1%), and by 0.031 eV in rev-vdW-DF2 (3%). In the 38 quickest of 64 cases that were repeated whole, r²SCAN+rVV10's values differed by a median 0.013 eV (1%). But three of those searches ended with another path or site, and had values up to fourfold, or 1.5 eV, apart. RPBE has no dispersion term, so can put a state that dispersion binds, as it does a large adsorbed molecule, far too high. The methods' agreement is therefore also counted without it. A value “on a cluster” is a hybrid's on the slab, corrected to the named method on a cluster that is cut from it, and so isn't independent of that hybrid's."], "members": [{"member": "Cl", "note": "Its own record lists a doubt.", "r²SCAN+rVV10": 1.29, "CCSD(T) on a cluster": 1.41, "HSE06-D3(BJ)": 1.37, "rev-vdW-DF2": 1.25, "RPBE": 1.43, "ωB97M-V on a cluster": 1.36}, {"member": "OiPr", "r²SCAN+rVV10": 0.29, "CCSD(T) on a cluster": 0.46, "HSE06-D3(BJ)": 0.32, "rev-vdW-DF2": 0.26, "RPBE": 0.33, "ωB97M-V on a cluster": 0.46}], "agreement": {"margin": 0.03, "all methods but CCSD(T) on a cluster and RPBE and ωB97M-V on a cluster": {"on_each_member's_sign": {"agree": 2, "disagree": 0}, "on_each_pair's_order": {"agree": 1, "disagree": 0}}, "all methods": {"on_each_member's_sign": {"agree": 2, "disagree": 0}, "on_each_pair's_order": {"agree": 1, "disagree": 0}}, "HSE06-D3(BJ) against r²SCAN+rVV10": {"on_each_member's_sign": {"agree": 2, "disagree": 0}, "on_each_pair's_order": {"agree": 1, "disagree": 0}, "mean_difference": 0.055, "mean_absolute_difference_as_percent_of_the_mean_size": 7.0, "mean_absolute_difference_in_changes_between_members_as_percent_of_their_mean_size": 5.0}, "rev-vdW-DF2 against r²SCAN+rVV10": {"on_each_member's_sign": {"agree": 2, "disagree": 0}, "on_each_pair's_order": {"agree": 1, "disagree": 0}, "mean_difference": -0.035, "mean_absolute_difference_as_percent_of_the_mean_size": 4.4, "mean_absolute_difference_in_changes_between_members_as_percent_of_their_mean_size": 1.0}, "CCSD(T) on a cluster against r²SCAN+rVV10": {"on_each_member's_sign": {"agree": 2, "disagree": 0}, "on_each_pair's_order": {"agree": 1, "disagree": 0}, "mean_difference": 0.145, "mean_absolute_difference_as_percent_of_the_mean_size": 18.4, "mean_absolute_difference_in_changes_between_members_as_percent_of_their_mean_size": 5.0}, "RPBE against r²SCAN+rVV10": {"on_each_member's_sign": {"agree": 2, "disagree": 0}, "on_each_pair's_order": {"agree": 1, "disagree": 0}, "mean_difference": 0.09, "mean_absolute_difference_as_percent_of_the_mean_size": 11.4, "mean_absolute_difference_in_changes_between_members_as_percent_of_their_mean_size": 10.0}, "ωB97M-V on a cluster against r²SCAN+rVV10": {"on_each_member's_sign": {"agree": 2, "disagree": 0}, "on_each_pair's_order": {"agree": 1, "disagree": 0}, "mean_difference": 0.12, "mean_absolute_difference_as_percent_of_the_mean_size": 15.2, "mean_absolute_difference_in_changes_between_members_as_percent_of_their_mean_size": 10.0}}}, {"quantity": "the largest rise on the whole way from the reactants to the products, any desorption included, in eV", "methods_and_checks": ["Plane-wave PAW DFT on slabs in VASP 6.6.1, with no zero-point terms. A learned potential proposed the structures, r²SCAN+rVV10 converged them, and any other method is a single point on those. This sort of step missed our check against measurements. Against 4 measured apparent activation energies, of silanes with silica's OH and of water with Al–CH₃, with zero-point terms added, r²SCAN+rVV10 was off by 0.27 eV on average (31% of their mean size), and too low in 2. On the same structures the error was 0.26 eV (30%) in HSE06-D3(BJ), 0.28 eV (33%) in rev-vdW-DF2, 0.48 eV (56%) in RPBE. Of 5 differences over 0.3 eV between those cases, r²SCAN+rVV10 had the right sign in 3, and was off by 0.45 eV (55%) on average. One reference was measured in supercritical CO₂, and one is our slope through two measured rates. No barrier of a metal precursor, or on a nitride, was checked. As a rough test of energies, one molecule's ligand exchanges in r²SCAN+rVV10 released this share of a whole cycle's measured heat, which includes the film's condensation: 72% for Al₂O₃. These checks, and any counts of repeated searches, are from calculations in our DFT code, another code. On our DFT code's structures for 81 cases, VASP's barriers and energies differed from that code's by a mean 0.016 eV in r²SCAN+rVV10 (1.4% of their mean size), by 0.009 eV or less in HSE06-D3(BJ) and RPBE (under 1%), and by 0.031 eV in rev-vdW-DF2 (3%). In the 38 quickest of 64 cases that were repeated whole, r²SCAN+rVV10's values differed by a median 0.013 eV (1%). But three of those searches ended with another path or site, and had values up to fourfold, or 1.5 eV, apart. RPBE has no dispersion term, so can put a state that dispersion binds, as it does a large adsorbed molecule, far too high. The methods' agreement is therefore also counted without it. A value “on a cluster” is a hybrid's on the slab, corrected to the named method on a cluster that is cut from it, and so isn't independent of that hybrid's."], "members": [{"member": "Cl", "note": "Its own record lists a doubt.", "r²SCAN+rVV10": 1.29, "CCSD(T) on a cluster": 1.41, "HSE06-D3(BJ)": 1.37, "rev-vdW-DF2": 1.25, "RPBE": 1.43, "ωB97M-V on a cluster": 1.36}, {"member": "OiPr", "r²SCAN+rVV10": 1.56, "CCSD(T) on a cluster": 1.5, "HSE06-D3(BJ)": 1.51, "rev-vdW-DF2": 1.47, "RPBE": 0.82, "ωB97M-V on a cluster": 1.51}], "agreement": {"margin": 0.03, "all methods but CCSD(T) on a cluster and RPBE and ωB97M-V on a cluster": {"on_each_member's_sign": {"agree": 2, "disagree": 0}, "on_each_pair's_order": {"agree": 1, "disagree": 0}}, "all methods": {"on_each_member's_sign": {"agree": 2, "disagree": 0}, "on_each_pair's_order": {"agree": 0, "disagree": 1}}, "HSE06-D3(BJ) against r²SCAN+rVV10": {"on_each_member's_sign": {"agree": 2, "disagree": 0}, "on_each_pair's_order": {"agree": 1, "disagree": 0}, "mean_difference": 0.015, "mean_absolute_difference_as_percent_of_the_mean_size": 4.6, "mean_absolute_difference_in_changes_between_members_as_percent_of_their_mean_size": 48.1}, "rev-vdW-DF2 against r²SCAN+rVV10": {"on_each_member's_sign": {"agree": 2, "disagree": 0}, "on_each_pair's_order": {"agree": 1, "disagree": 0}, "mean_difference": -0.065, "mean_absolute_difference_as_percent_of_the_mean_size": 4.6, "mean_absolute_difference_in_changes_between_members_as_percent_of_their_mean_size": 18.5}, "CCSD(T) on a cluster against r²SCAN+rVV10": {"on_each_member's_sign": {"agree": 2, "disagree": 0}, "on_each_pair's_order": {"agree": 1, "disagree": 0}, "mean_difference": 0.03, "mean_absolute_difference_as_percent_of_the_mean_size": 6.3, "mean_absolute_difference_in_changes_between_members_as_percent_of_their_mean_size": 66.7}, "RPBE against r²SCAN+rVV10": {"on_each_member's_sign": {"agree": 2, "disagree": 0}, "on_each_pair's_order": {"agree": 0, "disagree": 1}, "mean_difference": -0.3, "mean_absolute_difference_as_percent_of_the_mean_size": 30.9, "mean_absolute_difference_in_changes_between_members_as_percent_of_their_mean_size": 325.9}, "ωB97M-V on a cluster against r²SCAN+rVV10": {"on_each_member's_sign": {"agree": 2, "disagree": 0}, "on_each_pair's_order": {"agree": 1, "disagree": 0}, "mean_difference": 0.01, "mean_absolute_difference_as_percent_of_the_mean_size": 4.2, "mean_absolute_difference_in_changes_between_members_as_percent_of_their_mean_size": 44.4}}}, {"quantity": "the saddle's energy from the gas, in eV", "methods_and_checks": ["Plane-wave PAW DFT on slabs in VASP 6.6.1, with no zero-point terms. A learned potential proposed the structures, r²SCAN+rVV10 converged them, and any other method is a single point on those. This sort of step missed our check against measurements. Against 4 measured apparent activation energies, of silanes with silica's OH and of water with Al–CH₃, with zero-point terms added, r²SCAN+rVV10 was off by 0.27 eV on average (31% of their mean size), and too low in 2. On the same structures the error was 0.26 eV (30%) in HSE06-D3(BJ), 0.28 eV (33%) in rev-vdW-DF2, 0.48 eV (56%) in RPBE. Of 5 differences over 0.3 eV between those cases, r²SCAN+rVV10 had the right sign in 3, and was off by 0.45 eV (55%) on average. One reference was measured in supercritical CO₂, and one is our slope through two measured rates. No barrier of a metal precursor, or on a nitride, was checked. As a rough test of energies, one molecule's ligand exchanges in r²SCAN+rVV10 released this share of a whole cycle's measured heat, which includes the film's condensation: 72% for Al₂O₃. These checks, and any counts of repeated searches, are from calculations in our DFT code, another code. On our DFT code's structures for 81 cases, VASP's barriers and energies differed from that code's by a mean 0.016 eV in r²SCAN+rVV10 (1.4% of their mean size), by 0.009 eV or less in HSE06-D3(BJ) and RPBE (under 1%), and by 0.031 eV in rev-vdW-DF2 (3%). In the 38 quickest of 64 cases that were repeated whole, r²SCAN+rVV10's values differed by a median 0.013 eV (1%). But three of those searches ended with another path or site, and had values up to fourfold, or 1.5 eV, apart. RPBE has no dispersion term, so can put a state that dispersion binds, as it does a large adsorbed molecule, far too high. The methods' agreement is therefore also counted without it. A value “on a cluster” is a hybrid's on the slab, corrected to the named method on a cluster that is cut from it, and so isn't independent of that hybrid's."], "members": [{"member": "Cl", "note": "Its own record lists a doubt.", "r²SCAN+rVV10": 0.14, "CCSD(T) on a cluster": 0.35, "HSE06-D3(BJ)": 0.26, "rev-vdW-DF2": 0.22, "RPBE": 0.61, "ωB97M-V on a cluster": 0.26}, {"member": "OiPr", "r²SCAN+rVV10": -0.75, "CCSD(T) on a cluster": -0.49, "HSE06-D3(BJ)": -0.65, "rev-vdW-DF2": -0.66, "RPBE": -0.36, "ωB97M-V on a cluster": -0.51}], "agreement": {"margin": 0.03, "all methods but CCSD(T) on a cluster and RPBE and ωB97M-V on a cluster": {"on_each_member's_sign": {"agree": 2, "disagree": 0}, "on_each_pair's_order": {"agree": 1, "disagree": 0}}, "all methods": {"on_each_member's_sign": {"agree": 2, "disagree": 0}, "on_each_pair's_order": {"agree": 1, "disagree": 0}}, "HSE06-D3(BJ) against r²SCAN+rVV10": {"on_each_member's_sign": {"agree": 2, "disagree": 0}, "on_each_pair's_order": {"agree": 1, "disagree": 0}, "mean_difference": 0.11, "mean_absolute_difference_as_percent_of_the_mean_size": 24.7, "mean_absolute_difference_in_changes_between_members_as_percent_of_their_mean_size": 2.2}, "rev-vdW-DF2 against r²SCAN+rVV10": {"on_each_member's_sign": {"agree": 2, "disagree": 0}, "on_each_pair's_order": {"agree": 1, "disagree": 0}, "mean_difference": 0.085, "mean_absolute_difference_as_percent_of_the_mean_size": 19.1, "mean_absolute_difference_in_changes_between_members_as_percent_of_their_mean_size": 1.1}, "CCSD(T) on a cluster against r²SCAN+rVV10": {"on_each_member's_sign": {"agree": 2, "disagree": 0}, "on_each_pair's_order": {"agree": 1, "disagree": 0}, "mean_difference": 0.235, "mean_absolute_difference_as_percent_of_the_mean_size": 52.8, "mean_absolute_difference_in_changes_between_members_as_percent_of_their_mean_size": 5.6}, "RPBE against r²SCAN+rVV10": {"on_each_member's_sign": {"agree": 2, "disagree": 0}, "on_each_pair's_order": {"agree": 1, "disagree": 0}, "mean_difference": 0.43, "mean_absolute_difference_as_percent_of_the_mean_size": 96.6, "mean_absolute_difference_in_changes_between_members_as_percent_of_their_mean_size": 9.0}, "ωB97M-V on a cluster against r²SCAN+rVV10": {"on_each_member's_sign": {"agree": 2, "disagree": 0}, "on_each_pair's_order": {"agree": 1, "disagree": 0}, "mean_difference": 0.18, "mean_absolute_difference_as_percent_of_the_mean_size": 40.4, "mean_absolute_difference_in_changes_between_members_as_percent_of_their_mean_size": 13.5}}}, {"quantity": "the adsorption energy, in eV", "methods_and_checks": ["Plane-wave PAW DFT on slabs in VASP 6.6.1, with no zero-point terms. A learned potential proposed the structures, r²SCAN+rVV10 converged them, and any other method is a single point on those. This sort of step missed our check against measurements. Against 4 measured apparent activation energies, of silanes with silica's OH and of water with Al–CH₃, with zero-point terms added, r²SCAN+rVV10 was off by 0.27 eV on average (31% of their mean size), and too low in 2. On the same structures the error was 0.26 eV (30%) in HSE06-D3(BJ), 0.28 eV (33%) in rev-vdW-DF2, 0.48 eV (56%) in RPBE. Of 5 differences over 0.3 eV between those cases, r²SCAN+rVV10 had the right sign in 3, and was off by 0.45 eV (55%) on average. One reference was measured in supercritical CO₂, and one is our slope through two measured rates. No barrier of a metal precursor, or on a nitride, was checked. As a rough test of energies, one molecule's ligand exchanges in r²SCAN+rVV10 released this share of a whole cycle's measured heat, which includes the film's condensation: 72% for Al₂O₃. These checks, and any counts of repeated searches, are from calculations in our DFT code, another code. On our DFT code's structures for 81 cases, VASP's barriers and energies differed from that code's by a mean 0.016 eV in r²SCAN+rVV10 (1.4% of their mean size), by 0.009 eV or less in HSE06-D3(BJ) and RPBE (under 1%), and by 0.031 eV in rev-vdW-DF2 (3%). In the 38 quickest of 64 cases that were repeated whole, r²SCAN+rVV10's values differed by a median 0.013 eV (1%). But three of those searches ended with another path or site, and had values up to fourfold, or 1.5 eV, apart. RPBE has no dispersion term, so can put a state that dispersion binds, as it does a large adsorbed molecule, far too high. The methods' agreement is therefore also counted without it. A value “on a cluster” is a hybrid's on the slab, corrected to the named method on a cluster that is cut from it, and so isn't independent of that hybrid's."], "members": [{"member": "Cl", "note": "Its own record lists a doubt. In its adsorbed state a bond of the surface's own has already changed.", "r²SCAN+rVV10": -1.14, "CCSD(T) on a cluster": -1.06, "HSE06-D3(BJ)": -1.11, "rev-vdW-DF2": -1.02, "RPBE": -0.82, "ωB97M-V on a cluster": -1.09}, {"member": "OiPr", "note": "In its adsorbed state a bond of the surface's own has already changed.", "r²SCAN+rVV10": -1.04, "CCSD(T) on a cluster": -0.95, "HSE06-D3(BJ)": -0.97, "rev-vdW-DF2": -0.92, "RPBE": -0.69, "ωB97M-V on a cluster": -0.97}], "agreement": {"margin": 0.03, "all methods but CCSD(T) on a cluster and RPBE and ωB97M-V on a cluster": {"on_each_member's_sign": {"agree": 2, "disagree": 0}, "on_each_pair's_order": {"agree": 1, "disagree": 0}}, "all methods": {"on_each_member's_sign": {"agree": 2, "disagree": 0}, "on_each_pair's_order": {"agree": 1, "disagree": 0}}, "HSE06-D3(BJ) against r²SCAN+rVV10": {"on_each_member's_sign": {"agree": 2, "disagree": 0}, "on_each_pair's_order": {"agree": 1, "disagree": 0}, "mean_difference": 0.05, "mean_absolute_difference_as_percent_of_the_mean_size": 4.6, "mean_absolute_difference_in_changes_between_members_as_percent_of_their_mean_size": 40.0}, "rev-vdW-DF2 against r²SCAN+rVV10": {"on_each_member's_sign": {"agree": 2, "disagree": 0}, "on_each_pair's_order": {"agree": 1, "disagree": 0}, "mean_difference": 0.12, "mean_absolute_difference_as_percent_of_the_mean_size": 11.0, "mean_absolute_difference_in_changes_between_members_as_percent_of_their_mean_size": 0.0}, "CCSD(T) on a cluster against r²SCAN+rVV10": {"on_each_member's_sign": {"agree": 2, "disagree": 0}, "on_each_pair's_order": {"agree": 1, "disagree": 0}, "mean_difference": 0.085, "mean_absolute_difference_as_percent_of_the_mean_size": 7.8, "mean_absolute_difference_in_changes_between_members_as_percent_of_their_mean_size": 10.0}, "RPBE against r²SCAN+rVV10": {"on_each_member's_sign": {"agree": 2, "disagree": 0}, "on_each_pair's_order": {"agree": 1, "disagree": 0}, "mean_difference": 0.335, "mean_absolute_difference_as_percent_of_the_mean_size": 30.7, "mean_absolute_difference_in_changes_between_members_as_percent_of_their_mean_size": 30.0}, "ωB97M-V on a cluster against r²SCAN+rVV10": {"on_each_member's_sign": {"agree": 2, "disagree": 0}, "on_each_pair's_order": {"agree": 1, "disagree": 0}, "mean_difference": 0.06, "mean_absolute_difference_as_percent_of_the_mean_size": 5.5, "mean_absolute_difference_in_changes_between_members_as_percent_of_their_mean_size": 20.0}}}, {"quantity": "the reaction energy, in eV", "methods_and_checks": ["Plane-wave PAW DFT on slabs in VASP 6.6.1, with no zero-point terms. A learned potential proposed the structures, r²SCAN+rVV10 converged them, and any other method is a single point on those. This sort of step missed our check against measurements. Against 4 measured apparent activation energies, of silanes with silica's OH and of water with Al–CH₃, with zero-point terms added, r²SCAN+rVV10 was off by 0.27 eV on average (31% of their mean size), and too low in 2. On the same structures the error was 0.26 eV (30%) in HSE06-D3(BJ), 0.28 eV (33%) in rev-vdW-DF2, 0.48 eV (56%) in RPBE. Of 5 differences over 0.3 eV between those cases, r²SCAN+rVV10 had the right sign in 3, and was off by 0.45 eV (55%) on average. One reference was measured in supercritical CO₂, and one is our slope through two measured rates. No barrier of a metal precursor, or on a nitride, was checked. As a rough test of energies, one molecule's ligand exchanges in r²SCAN+rVV10 released this share of a whole cycle's measured heat, which includes the film's condensation: 72% for Al₂O₃. These checks, and any counts of repeated searches, are from calculations in our DFT code, another code. On our DFT code's structures for 81 cases, VASP's barriers and energies differed from that code's by a mean 0.016 eV in r²SCAN+rVV10 (1.4% of their mean size), by 0.009 eV or less in HSE06-D3(BJ) and RPBE (under 1%), and by 0.031 eV in rev-vdW-DF2 (3%). In the 38 quickest of 64 cases that were repeated whole, r²SCAN+rVV10's values differed by a median 0.013 eV (1%). But three of those searches ended with another path or site, and had values up to fourfold, or 1.5 eV, apart. RPBE has no dispersion term, so can put a state that dispersion binds, as it does a large adsorbed molecule, far too high. The methods' agreement is therefore also counted without it. A value “on a cluster” is a hybrid's on the slab, corrected to the named method on a cluster that is cut from it, and so isn't independent of that hybrid's."], "members": [{"member": "Cl", "note": "Its own record lists a doubt.", "r²SCAN+rVV10": 0.14, "CCSD(T) on a cluster": 0.14, "HSE06-D3(BJ)": 0.22, "rev-vdW-DF2": 0.13, "RPBE": 0.12, "ωB97M-V on a cluster": 0.16}, {"member": "OiPr", "r²SCAN+rVV10": 0.15, "HSE06-D3(BJ)": 0.18, "rev-vdW-DF2": 0.16, "RPBE": -0.2}], "agreement": {"margin": 0.03, "all methods but CCSD(T) on a cluster and RPBE and ωB97M-V on a cluster": {"on_each_member's_sign": {"agree": 2, "disagree": 0}, "on_each_pair's_order": {"agree": 0, "disagree": 0, "too_close_to_tell": 1}}, "all methods": {"on_each_member's_sign": {"agree": 1, "disagree": 1}, "on_each_pair's_order": {"agree": 0, "disagree": 0, "too_close_to_tell": 1}}, "HSE06-D3(BJ) against r²SCAN+rVV10": {"on_each_member's_sign": {"agree": 2, "disagree": 0}, "on_each_pair's_order": {"agree": 0, "disagree": 0, "too_close_to_tell": 1}, "mean_difference": 0.055, "mean_absolute_difference_as_percent_of_the_mean_size": 37.9, "mean_absolute_difference_in_changes_between_members_as_percent_of_their_mean_size": null}, "rev-vdW-DF2 against r²SCAN+rVV10": {"on_each_member's_sign": {"agree": 2, "disagree": 0}, "on_each_pair's_order": {"agree": 0, "disagree": 0, "too_close_to_tell": 1}, "mean_difference": 0.0, "mean_absolute_difference_as_percent_of_the_mean_size": 6.9, "mean_absolute_difference_in_changes_between_members_as_percent_of_their_mean_size": null}, "RPBE against r²SCAN+rVV10": {"on_each_member's_sign": {"agree": 1, "disagree": 1}, "on_each_pair's_order": {"agree": 0, "disagree": 0, "too_close_to_tell": 1}, "mean_difference": -0.185, "mean_absolute_difference_as_percent_of_the_mean_size": 127.6, "mean_absolute_difference_in_changes_between_members_as_percent_of_their_mean_size": null}}}]}